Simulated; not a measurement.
{"formula": "Rb6Br2Cl3F", "space_group": "C2/m", "property": "refractive index and optical absorption", "method": {"name": "r²SCAN+rVV10 by independent particles, moved to HSE06's gap, without excitons, local fields, phonons or spin–orbit coupling", "program": "dft", "known_error": "In our tests on 54 crystals with direct gaps over 1.2 eV, it missed the refractive index measured below the gap by 3% on average, while Abbe numbers were about a quarter too high, and absorption near the edge was often only half the measured."}, "notes": ["The onsets rest on HSE06's gap, which is too narrow in such halides, and leave out excitons, which lower a real edge and so take back part of that error. In our tests on five, that gap lay from 1.5 eV under the measured edge of absorption to 0.3 above it.", "The remaining notes are on the crystal's structure and ground state.", "The gap of a halide in r²SCAN+rVV10 is typically 25 to 35% too narrow, by our tests."], "caution": "Some of these results are doubtful; see the notes after them.", "values": {"refractive_index_at_long_wavelengths": 1.56, "electronic_permittivity": 2.42, "refractive_index_at_589_nm": 1.57, "birefringence_at_long_wavelengths": 0.004, "birefringence_at_589_nm": 0.005, "abbe_number": 47, "onset_of_direct_absorption_at_1_per_μm_eV": 5.83, "onset_above_band_gap_eV": 0.07, "onset_of_direct_absorption_at_10_per_μm_eV": 6.92, "direct_absorption_at_589_nm_per_μm": 0, "efficiency_of_an_ideal_solar_cell_0.5_μm_thick_by_direct_absorption_percent": 0.0}, "structure": {"cell": {"a": 20.017, "b": 4.598, "c": 9.263, "beta": 103.3}, "sites": [["Rb", "4i", 0.1532, 0, 0.5687], ["Rb", "4i", 0.1641, 0, 0.0943], ["Rb", "4i", 0.4953, 0, 0.7212], ["Br", "4i", 0.3358, 0, 0.1683], ["Cl", "2a", 0, 0, 0], ["Cl", "4i", 0.3291, 0, 0.6593], ["F", "2c", 0, 0, 0.5]], "relaxed_in": "r²SCAN+rVV10", "starting_structure": "a calculated one from the Alexandria database"}, "ground_state": {"method": "r²SCAN+rVV10", "program": "dft", "energy_above_hull_meV_per_atom": 48, "magnetic_order": "none"}, "notes_on_the_results": {"notes": ["Every transition is moved up by 0.75 eV, which makes the least direct gap 5.76 eV, as in HSE06. That is also its band gap.", "The transition across r²SCAN+rVV10's least direct gap, at Γ, is allowed: its Kane energy 2|p|²/m is 1.24 eV, as a mean over polarisations. Another strong transition lies only 0.09 eV higher, and isn't counted.", "Some polarisation reaches 1 per μm at 5.78 eV, and at 5.91 eV all of them do, a spread of 0.12 eV. The first polarisation lies along b and the last at 30° from c, 90° apart.", "Up to 13 eV, the mean ε₂, smoothed by 0.1 eV, has peaks of 2.9 at 8.7 eV and 3.4 at 11.1 eV.", "Spin–orbit coupling, which is left out, narrows the least direct gap by 0.12 eV, and may move the onsets by as much."]}, "run_times": {"this_property": ["HSE06 single point with band energies (12 atoms, 15 k-points, bands at 5 k-points): 11 s on 16 vCPUs (Intel Xeon).", "r²SCAN+rVV10 single point with independent-particle optics (12 atoms, 36 k-points, 119 bands, k·p interpolation between the k-points): 63 s on 4 vCPUs (Intel Xeon).", "r²SCAN+rVV10 single point with independent-particle optics (12 atoms, 36 k-points, 1 k-point for the optics, 39 empty bands): 47 s on 4 vCPUs (Intel Xeon).", "Together these used 10 vCPU-minutes."]}}